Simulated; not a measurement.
{"formula": "VO2F", "space_group": "Cc", "property": "orbital make-up of the electronic states", "method": {"name": "r²SCAN, with Löwdin's projections of the states", "program": "our DFT code", "known_error": "In our tests on 61 crystals, our DFT code and VASP agreed within 0.05 eV on a centre and 1 point on a share nine times in ten, but another choice of orbitals often changes a share by 10 to 60% of itself, and typically moves a centre by 0.1 eV, or by 0.3 for an early metal's d and 0.7 for a metal's p."}, "notes": ["Our DFT code projects the states on free atoms' orbitals, made orthogonal by Löwdin's method, and our own script averages over energy, so counts and shares are approximate.", "A shell's centre is the mean energy of the middle 80% of its filled states, over all its element's atoms, and its marks are the means around their 10% and 90% points. Its count includes its share of the bonds, so a formally empty shell has one too.", "What a shell has below the lowest energy that is counted, as in the 2s bands of N, O and F, is left out, so its count can be short.", "Energies are from the valence-band top, and states are counted down to −12 eV. A shell may have gaps between its marks, so its centre is a mean and needn't be a level. Weight in a distant band can pull a mark far out, and the centre too.", "The shares of the highest filled and the lowest empty state are means over any states that are degenerate with them. Those within 0.3 eV can differ, since a flatter band nearby can outweigh that state.", "The rest of the states lies in shells that aren't named, such as most elements' outer s, or in no orbital, as between the atoms. Most metals' empty p shells aren't projected on, so their neighbours' counts and shares take in part of that weight.", "The remaining notes are on the crystal's structure and ground state.", "The gap in r²SCAN is typically 20 to 30% too narrow, by our tests."], "values": {"filled_shells": {"V 3d": {"electrons_per_atom": 2.8, "centre_eV": -3.42, "lower_mark_eV": -5.1, "upper_mark_eV": -1.5}, "O 2p": {"electrons_per_atom": 4.6, "centre_eV": -2.31, "lower_mark_eV": -4.4, "upper_mark_eV": -0.4}, "F 2p": {"electrons_per_atom": 5.6, "centre_eV": -3.38, "lower_mark_eV": -5.2, "upper_mark_eV": -1.7}}, "shares_within_0.3_eV_of_the_valence_band_top_percent": {"O 2p": 92, "F 2p": 4, "V 3d": 3, "the rest": 1}, "shares_within_0.3_eV_of_the_conduction_band_bottom_percent": {"V 3d": 87, "O 2p": 10, "F 2p": 3, "the rest": 1}, "shares_of_the_highest_filled_state_percent": {"O 2p": 94, "F 2p": 4, "V 3d": 1, "the rest": 1}, "shares_of_the_lowest_empty_state_percent": {"V 3d": 90, "O 2p": 9, "F 2p": 1, "the rest": 1}}, "structure": {"cell": {"a": 8.98, "b": 4.993, "c": 5.162, "beta": 122.59}, "sites": [["V", "4a", 0, 0.2336, 0], ["O", "4a", -0.0011, 0.0371, 0.7016], ["O", "4a", 0.2006, 0.3321, 0.1955], ["F", "4a", 0.4137, 0.0355, 0.6915]], "relaxed_in": "r²SCAN", "starting_structure": "a calculated one from the Materials Project"}, "ground_state": {"method": "r²SCAN", "program": "our DFT code", "energy_above_hull_meV_per_atom": 3, "magnetic_order": "none"}, "run_times": {"this_property": ["Our DFT code, r²SCAN single point with density of states (8 atoms, 294 k-points, 2,925-point k-mesh for the density of states): 23 s on 16 vCPUs (AMD EPYC)."]}}